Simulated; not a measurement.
{"formula": "BaSr4Ga2", "space_group": "Cmmm", "property": "orbital make-up of the electronic states", "method": {"name": "r²SCAN, with Löwdin's projections of the states", "program": "our DFT code", "known_error": "In our tests on 61 crystals, our DFT code and VASP agreed within 0.05 eV on a centre and 1 point on a share nine times in ten, but another choice of orbitals often changes a share by 10 to 60% of itself, and typically moves a centre by 0.1 eV, or by 0.3 for an early metal's d and 0.7 for a metal's p."}, "notes": ["Our DFT code projects the states on free atoms' orbitals, made orthogonal by Löwdin's method, and our own script averages over energy, so counts and shares are approximate.", "A shell's centre is the mean energy of the middle 80% of its filled states, over all its element's atoms, and its marks are the means around their 10% and 90% points. Its count includes its share of the bonds, so a formally empty shell has one too.", "Energies are from the Fermi level, and states are counted down to −17 eV. A shell may have gaps between its marks, so its centre is a mean and needn't be a level. Weight in a distant band can pull a mark far out, and the centre too.", "Densities of states are of both spins, and are converged to about 5%, except beside narrow peaks and in dips. Those at the Fermi level are averaged over about 0.1 eV, so beside a steep edge they take in its tail.", "The rest of the states lies in shells that aren't named, such as most elements' outer s, or in no orbital, as between the atoms. Most metals' empty p shells aren't projected on, so their neighbours' counts and shares take in part of that weight.", "The empty d shells of Ba and Sr are projected on for the shares, and not for the counts.", "The d shells of Ba and Sr are wide enough to take in part of the neighbours' states, so their weight at the Fermi level can be too high.", "These states are calculated without spin–orbit coupling, which would split Ba 5p."], "caution": "The crystal's structure or ground state is in some doubt; see the notes after the results.", "structure": {"cell": {"a": 5.463, "b": 19.607, "c": 5.497}, "sites": [["Ba", "2a", 0, 0, 0], ["Sr", "4i", 0, 0.3378, 0], ["Sr", "4j", 0, 0.1599, 0.5], ["Ga", "4j", 0, 0.4382, 0.5]], "relaxed_in": "r²SCAN", "starting_structure": "a calculated one from the Alexandria database"}, "values": {"filled_shells": {"Ba 5p": {"electrons_per_atom": 6.0, "centre_eV": -14.4, "lower_mark_eV": -14.6, "upper_mark_eV": -14.3}, "Ga 4s": {"electrons_per_atom": 1.5, "centre_eV": -5.81, "lower_mark_eV": -7.1, "upper_mark_eV": -2.8}, "Ga 4p": {"electrons_per_atom": 3.0, "centre_eV": -1.29, "lower_mark_eV": -4.0, "upper_mark_eV": -0.4}}, "states_at_the_fermi_level_per_eV_per_atom": 0.71, "mean_states_per_eV_per_atom_in_ranges_from_the_fermi_level": {"−1.5 to 0 eV": 0.81, "−0.3 to 0 eV": 0.53, "0 to 0.3 eV": 0.77, "0 to 1.5 eV": 0.98}, "shares_at_the_fermi_level_percent": {"Sr 4d": 50, "Ga 4p": 23, "Ba 5d": 17, "Ga 4s": 1, "the rest": 10}, "states_at_the_fermi_level_per_eV_per_atom_of_its_element": {"Ba 5d": 0.82, "Sr 4d": 0.62, "Ga 4s": 0.024, "Ga 4p": 0.57}}, "ground_state": {"method": "r²SCAN", "program": "our DFT code", "energy_above_hull_meV_per_atom": 98, "magnetic_order": "antiferromagnetic"}, "notes_on_the_results": {"notes": ["Within 1.5 eV of the Fermi level the density of states, per eV and atom and averaged over about 0.1 eV, is highest (1.56) at the upper end of that range. Within 1.5 eV of the Fermi level it is lowest (0.45) at −0.20 eV.", "The remaining notes are on the crystal's structure and ground state.", "DFT often gives a metal weak moments that the real one lacks, so this one's may not be real."]}, "run_times": {"this_property": ["Our DFT code, r²SCAN single point with density of states, 2 runs (14 atoms, 147 k-points, 576-point k-mesh for the density of states, spin-polarised): 2.2 to 3.4 min each on 16 vCPUs (Intel Xeon).", "Of these, the runs added for the analysis of the shells (methods run: r²SCAN) used 35 vCPU-minutes.", "Of these, the runs added for the analysis of the Fermi level (methods run: r²SCAN) used 54 vCPU-minutes.", "A calculation may also rest on runs that weren't added for it."]}}